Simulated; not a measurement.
{"formula": "AgBr", "space_group": "Fm-3m", "property": "the gap and the moments in a hybrid functional", "method": {"name": "a hybrid functional, starting from the crystal as relaxed in r²SCAN", "program": "dft", "settings": {"hybrid": "r2SCAN0"}, "run_in": "r²SCAN0", "as_run": ["The DFT code calculated the crystal as relaxed in r²SCAN, with no atom moved, in r²SCAN0, which has 25% exact exchange at every range, with the rest of exchange and correlation from r²SCAN."], "in_general": "Bands and any moments are made self-consistent in the hybrid from the ground state's magnetic order, with atoms held and without spin–orbit coupling. The less a crystal screens, the more exact exchange it needs. In our tests against 125 nonmagnetic solids' measured gaps, HSE06 was mostly nearer where PBE0 gave under 5 eV, which averaged 0.5 too wide. PBE0 was nearer above. Beyond 6.5 eV both fell short. The DFT code gives the levels and the moments, and our own scripts find the band edges among them."}, "notes": ["The DFT code calculated the crystal as relaxed in r²SCAN, with no atom moved, in r²SCAN0, which has 25% exact exchange at every range, with the rest of exchange and correlation from r²SCAN."], "values": {"band_gap_by_r²SCAN0_in_eV": 3.11}, "structure": {"cell": {"a": 5.785}, "sites": [["Ag", "4a", 0, 0, 0], ["Br", "4b", 0.5, 0.5, 0.5]], "relaxed_in": "r²SCAN", "starting_structure": "a measured one from the Crystallography Open Database"}, "notes_on_the_results": {"notes": ["Band gap (r²SCAN0): 3.11 eV, indirect, from L to Γ. The least direct gap is 4.87 eV, at Γ. r²SCAN's own gap is 1.29 eV, and its least direct gap is 3.20 eV."]}, "run_times": {"this_calculation": ["r²SCAN0 single point with band energies (2 atoms, 7×7×7 k-mesh, bands at 2 k-points): 6 s on 16 vCPUs (Intel Xeon)."]}}